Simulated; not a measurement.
{"formula": "Y2CrO6", "space_group": "I-42m", "property": "Raman spectrum", "method": {"name": "harmonic modes at Γ, from force constants, Born charges and Raman tensors by perturbation theory in r²SCAN, with Placzek's formula for a powder's areas at 532 nm and 300 K, off resonance", "program": "The DFT code, with our own scripts for the modes, their symmetries and their areas", "known_error": "In our tests on 40 insulators, half of 110 measured Raman lines were met within 1.4%, and nine in ten within 7%; the line of largest area was the one that is measured strongest in 8 of 10 crystals (whose spectra we took from memory), and no efficiency was set against a measured one."}, "notes": ["Strongest means of largest area. Widths aren't calculated, and a narrow line may stand taller.", "Only a few kinds of bond are examined in naming a mode's motion, so it may also stretch others.", "Stability away from Γ wasn't calculated.", "The remaining notes are on the crystal's structure and ground state.", "In a chromate or an alkali metal's vanadate, the gap in r²SCAN can be too wide, as four were by 15 to 23% in our tests."], "caution": "Some of these results are doubtful; see the notes after them.", "structure": {"cell": {"a": 4.058, "c": 14.784}, "sites": [["Y", "4e", 0, 0, 0.3192], ["Cr", "2a", 0, 0, 0], ["O", "4d", 0, 0.5, 0.25], ["O", "8i", 0.2285, 0.2285, 0.0661]], "relaxed_in": "r²SCAN", "starting_structure": "a calculated one, made by putting other elements into a structure from the Materials Project or the Crystallography Open Database and relaxing it with the learned potential PET-OMat"}, "values": {"lines_allowed_by_symmetry": 16, "strongest_line_cm-1": 961, "strongest_line_percent_of_area": 46, "strongest_line_efficiency_1e-9_per_cm_per_sr": 720, "total_efficiency_1e-9_per_cm_per_sr": 1600, "lines": [{"frequency_cm-1": 74, "symmetry": "E", "area_percent_of_strongest": "<1", "kinetic_energy_and_motion": "O 56%, Y 27%, Cr 18%"}, {"frequency_cm-1": 145, "symmetry": "E", "area_percent_of_strongest": 1, "kinetic_energy_and_motion": "O 81%, Y 17%; turns CrO₄ groups"}, {"frequency_cm-1": 187, "symmetry": "E", "area_percent_of_strongest": "<1", "kinetic_energy_and_motion": "Y 84%"}, {"frequency_cm-1": 215, "symmetry": "B2", "area_percent_of_strongest": "<1", "kinetic_energy_and_motion": "O 43%, Y 37%, Cr 19%; shifts CrO₄ groups"}, {"frequency_cm-1": 256, "symmetry": "A1", "area_percent_of_strongest": 13, "kinetic_energy_and_motion": "Y 96%"}, {"frequency_cm-1": 325, "symmetry": "B1", "area_percent_of_strongest": 15, "kinetic_energy_and_motion": "O 100%"}, {"frequency_cm-1": 351, "symmetry": "E", "area_percent_of_strongest": 7, "kinetic_energy_and_motion": "O 78%; stretches Y–O"}, {"frequency_cm-1": 356, "symmetry": "E", "area_percent_of_strongest": 15, "kinetic_energy_and_motion": "O 75%, Cr 23%; bends CrO₄ groups"}, {"frequency_cm-1": 388, "symmetry": "B1", "area_percent_of_strongest": 12, "kinetic_energy_and_motion": "O 100%; bends CrO₄ groups"}, {"frequency_cm-1": 390, "symmetry": "B2", "area_percent_of_strongest": 4, "kinetic_energy_and_motion": "O 68%, Cr 32%; bends CrO₄ groups"}, {"frequency_cm-1": 393, "symmetry": "A1", "area_percent_of_strongest": 22, "kinetic_energy_and_motion": "O 96%; bends CrO₄ groups"}, {"frequency_cm-1": 445, "symmetry": "B2", "area_percent_of_strongest": "<1", "kinetic_energy_and_motion": "O 91%; stretches Y–O"}, {"frequency_cm-1": 484, "symmetry": "E", "area_percent_of_strongest": 9, "kinetic_energy_and_motion": "O 99%; stretches Y–O"}, {"frequency_cm-1": 892, "symmetry": "E", "area_percent_of_strongest": 18, "kinetic_energy_and_motion": "O 67%, Cr 33%; stretches Cr–O antisymmetrically"}, {"frequency_cm-1": 961, "symmetry": "A1", "area_percent_of_strongest": 100, "kinetic_energy_and_motion": "O 100%; stretches Cr–O symmetrically"}, {"frequency_cm-1": 980, "symmetry": "B2", "area_percent_of_strongest": 2, "kinetic_energy_and_motion": "O 68%, Cr 32%; stretches Cr–O antisymmetrically"}], "optical_modes_by_where_symmetry_allows_them": {"Raman": "3A1 + 2B1", "Raman and infrared": "4B2 + 7E", "neither Raman nor infrared": "A2"}, "mean_electronic_permittivity": 4.05}, "ground_state": {"method": "r²SCAN", "program": "dft", "energy_above_hull_meV_per_atom": 8, "magnetic_order": "none"}, "notes_on_the_results": {"notes": ["In the vibration at 961 cm⁻¹, with the largest move of an atom taken as 0.1 Å, the first-order changes of length include +0.10 Å for Cr–O (1.64 Å long) and −0.10 to 0.00 Å for Y–O (2.27 to 2.30 Å long, and changing most at 2.30).", "For the three strongest lines, the sites with at least 15% of the kinetic energy are: O2 (100%) in the A1 line at 961 cm⁻¹; O2 (96%) in the A1 line at 393 cm⁻¹; O2 (67%) and Cr (33%) in the E line at 892 cm⁻¹. An element's sites are numbered in the structure's order.", "With a least direct gap of only 2.87 eV in r²SCAN, the Raman strengths are rough, and in our test a gap of 1.2 eV gave ZnO the wrong strongest line. They grow fast as a gap narrows, so any error in the gap shows in them, and a laser of 2.33 eV that is near the real gap, or above it, gives other strengths, by resonance.", "Polar modes are given at their transverse frequencies, with only the Raman area that is scattered within about 15 cm⁻¹ of those. Their longitudinal and oblique waves scatter at other frequencies, up to 1049 cm⁻¹, and are left out of the lines, the total and the shares.", "The remaining notes are on the crystal's structure and ground state.", "The crystal lies 8 meV per atom above another structure of this formula, one built by analogy with a form of La₂CrO₆, in space group C2/c."]}, "run_times": {"this_property": ["r²SCAN DFPT Γ-point phonons, permittivity and Born charges with their ground state (9 atoms, 147 k-points, further k-points of its own for the field's response): 13 s on 16 vCPUs (AMD EPYC).", "r²SCAN DFPT Raman tensors and χ⁽²⁾ with their ground state (9 atoms, 72 k-points, further k-points of its own for the field's response): 18 s on 16 vCPUs (AMD EPYC).", "Together these used 8.3 vCPU-minutes."]}}